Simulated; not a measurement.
{"formula": "Ti2Ni2GaBi", "space_group": "I-42d", "property": "lattice thermal conductivity", "of": {"temperature_K": 600}, "method": {"name": "the phonons' Boltzmann equation with three-phonon, four-phonon and isotope scattering, and wave-like tunnelling between branches, on forces from r²SCAN", "program": "The DFT code, phono3py 4.13 and FourPhonon 1.3, with our own scripts for the force constants", "known_error": "In our test of r²SCAN near 300 K on 44 crystals that are bonded in three dimensions, it lay typically 13% above single crystals' measured values and 50% above polycrystals', and one in ten was off by a factor of 2."}, "notes": ["The crystal is taken as perfectly ordered, and any mixing of its elements on one kind of site, as in a solid solution, would usually lower the conductivity, and greatly if their masses differ widely.", "The conductivity is a mean over directions, for the perfect lattice as it is at 0 K, whether or not that survives to this temperature.", "The force constants were fitted to the forces in 118 randomly displaced supercells, with Born charges found by perturbation theory with r²SCAN.", "The strongest bonds set the cubic forces' share, which says little of a loosely held atom.", "The carriers' medians are weighted by the heat that each mode carries, and that of the free path needn't be the product of the other two. These medians follow whichever modes still carry the heat, so more scattering can raise them.", "Branches are counted from the lowest at each wavevector.", "The phonons' mesh has 810 wavevectors, and a listed mode's share of the heat is that of all its equivalent wavevectors together. The modes nearest Γ also stand for the longer waves that the mesh misses, so their shares, and those of the lowest frequencies, depend on the mesh.", "Tunnelling between branches is in the conductivity, and is left out of the shares of the heat and of the medians.", "Wavevectors q are in the reciprocal axes of the conventional cell.", "The vibrations are calculated without spin–orbit coupling, which can shift them with such heavy atoms.", "The remaining notes are on the crystal's structure and ground state.", "Without spin–orbit coupling, the gap in r²SCAN of a compound of Pb, Bi or Po can be far wider than the real one, as it is in PbTe and Bi₂Te₃."], "values": {"conductivity_W_per_m_K": 4.2, "conductivity_by_axis_W_per_m_K": {"a": 4.4, "b": 4.4, "c": 3.8}, "isotopically_pure_conductivity_W_per_m_K": 4.2, "conductivity_in_100_nm_grains_W_per_m_K": 2.8, "conductivity_by_axis_within_one_100_nm_grain_W_per_m_K": {"a": 2.9, "b": 2.9, "c": 2.5}, "frequency_below_which_heat_is_carried_in_100_nm_grains_cm-1": {"50%": 65, "90%": 137}, "percent_of_heat_by_the_lowest_three_branches_in_100_nm_grains": 78, "lattice_thermal_diffusivity_mm2_per_s": 1.7, "isochoric_heat_capacity_MJ_per_m3_K": 2.43, "heat_carriers": {"median_free_path_nm": 42, "median_speed_km_per_s": 2.8, "median_lifetime_ps": 12, "percent_of_heat_capacity_that_carries_half_the_heat": 0.61}, "frequency_below_which_heat_is_carried_cm-1": {"50%": 54, "90%": 102}, "percent_of_heat_by_frequency_cm-1": {"0 to 20": 8, "20 to 40": 21, "40 to 60": 27, "60 to 80": 22, "80 to 100": 10, "100 to 120": 2, "120 to 140": 2, "140 to 160": 1, "over 160": 5}, "percent_of_heat_by_branch": {"1": 26, "2": 28, "3": 31, "4": 2, "5": 3, "6": 1, "7 to 36": 9}, "modes_that_carry_the_most_heat": [{"branch": 3, "at": "q = (1/9, 0, 1/5)", "equivalent_wavevectors": 8, "frequency_cm-1": 44, "speed_km_per_s": 5.0, "lifetime_ps": 27, "percent_of_heat": 5.3}, {"branch": 3, "at": "q = (1/9, 0, 0)", "equivalent_wavevectors": 4, "frequency_cm-1": 33, "speed_km_per_s": 5.2, "lifetime_ps": 33, "percent_of_heat": 4.3}, {"branch": 3, "at": "q = (1/9, 1/9, 1/5)", "equivalent_wavevectors": 8, "frequency_cm-1": 54, "speed_km_per_s": 4.8, "lifetime_ps": 21, "percent_of_heat": 3.5}, {"branch": 2, "at": "q = (1/9, 0, 0)", "equivalent_wavevectors": 4, "frequency_cm-1": 19, "speed_km_per_s": 2.9, "lifetime_ps": 73, "percent_of_heat": 3.0}, {"branch": 3, "at": "q = (0, 0, 1/5)", "equivalent_wavevectors": 2, "frequency_cm-1": 30, "speed_km_per_s": 5.1, "lifetime_ps": 49, "percent_of_heat": 2.8}, {"branch": 1, "at": "q = (1/9, 0, 0)", "equivalent_wavevectors": 4, "frequency_cm-1": 18, "speed_km_per_s": 2.9, "lifetime_ps": 64, "percent_of_heat": 2.6}, {"branch": 3, "at": "q = (1/9, 1/9, 0)", "equivalent_wavevectors": 4, "frequency_cm-1": 46, "speed_km_per_s": 5.0, "lifetime_ps": 24, "percent_of_heat": 2.4}, {"branch": 2, "at": "q = (1/9, 0, 1/5)", "equivalent_wavevectors": 8, "frequency_cm-1": 25, "speed_km_per_s": 2.9, "lifetime_ps": 35, "percent_of_heat": 2.4}], "heat_capacity_weighted_anharmonic_linewidth_percent_of_frequency": 1.4, "cubic_forces_at_classical_thermal_displacements_percent_of_harmonic": 20, "four_phonon_percent_of_heat_carrying_phonons_scattering": 5, "tunnelling_percent_of_conductivity": 5}, "structure": {"cell": {"a": 5.861, "c": 11.673}, "sites": [["Ti", "8c", 0, 0, 0.24], ["Ni", "8d", 0.2344, 0.25, 0.125], ["Ga", "4a", 0, 0, 0], ["Bi", "4b", 0, 0, 0.5]], "relaxed_in": "r²SCAN", "starting_structure": "a calculated one from the Open Quantum Materials Database"}, "ground_state": {"method": "r²SCAN", "program": "dft", "energy_above_hull_meV_per_atom": 0, "magnetic_order": "none"}, "notes_on_the_results": {"notes": ["The conductivity would be 5% higher without four-phonon scattering, and unchanged in the relaxation-time approximation.", "Our own correction for the longest sound waves, which phono3py's mesh samples poorly, gives 13% of the conductivity.", "The grains' walls are taken to scatter every phonon. The conductivity in grains includes 0.21 W/(m K) of tunnelling, which was calculated again with the walls' scattering added to the modes' widths. The values by axis within one grain include tunnelling.", "Tunnelling isn't calculated again for the mean values without four-phonon scattering and with one isotope of each element, but is held at 0.21 W/(m K).", "By the fitted force constants, the lowest optical mode at Γ is 90 cm⁻¹, moving the atoms mostly perpendicular to c, with 77% of its kinetic energy on Bi and 12% on Ti; and the lowest mode of the waves that double the cell, at the zone-boundary point q = (0, 0, 1), is 69 cm⁻¹, moving the atoms mostly perpendicular to c, with 68% of its kinetic energy on Bi, 16% on Ni and 12% on Ti. A mode can be low because its atoms are heavy, so these shares needn't show which atom is held most loosely.", "A separate calculation of its harmonic spectrum, by frozen waves, found no imaginary mode at its own wavevectors."]}, "run_times": {"this_property": ["Drawing of randomly displaced supercells: 2 s on 4 vCPUs (AMD EPYC).", "r²SCAN single point, 98 runs: from 13 s (48 atoms, 2×2×2 k-mesh) to 70 s (60 atoms, 12 k-points) on 16 vCPUs, summing to 36 min.", "r²SCAN single point, 24 runs (36 atoms): from 27 s (9 k-points) to 44 s (12 k-points) on 4 vCPUs (AMD EPYC), summing to 14 min.", "r²SCAN DFPT permittivity and Born charges with their ground state (12 atoms, 200 k-points, further k-points of its own for the field's response): 48 s on 16 vCPUs (AMD EPYC).", "phono3py and FourPhonon, phonon Boltzmann transport with three-phonon scattering and randomly sampled four-phonon processes, after a fit of force constants to given forces (12 atoms, 810 three-phonon q-points): 3.3 min on 16 vCPUs (Intel Xeon).", "Together these used 12 vCPU-hours."]}}